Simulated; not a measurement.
{"material": "Fd-3m YIr₂(110) on Pnma GeSe(001)", "family": "metals on semiconductors and insulators", "design": {"substrate": "GeSe", "film": "YIr2", "fit": 1}, "method": "One abrupt interface between two stoichiometric slabs in vacuum, at 0 K, with the film strained to the substrate. Indices are on the axes of each space group's standard setting. Each crystal was relaxed beforehand in r²SCAN+rVV10 in VASP. The learned potential PET-MAD ranked its faces and endings, and with D3 chose the arrangement, and but for magnetic metals and some other magnets set the film's thinning and inner displacements and each slab's far face, which DFT holds as they are. r²SCAN+rVV10 in our DFT code (PAW, 480 eV, dipole correction) relaxed up to 6 Å on each side of the interface, and the same atoms of each slab alone, for up to three pairs of endings. The values are those of the pair with the highest work of separation less the cost of its two cuts, which is the potential's less what the bare slabs gain in DFT. Band edges are those of the unstrained bulk crystals in HSE06, plus any spin–orbit shift from r²SCAN in VASP, lined up by the atoms' potentials in each slab's middle, and followed to the interface along any field there.", "check_against_measurements": {"summary": "The barriers were compared with published measurements on 249 pairs, whatever face was measured and with a pair's two barriers related by its measured gap, and were 0.45 eV off for electrons and 0.53 for holes (root mean square), with the largest misses on wide gaps. Their differences between two substrates under one metal beat predicting none, though for electrons only narrowly without the gaps of over 5 eV, but those between two metals on one substrate didn't: they were 0.44 eV off against 0.38, though 70% of those measured at 0.2 eV or more had the right sign. The works were compared with those of 62 pairs, mostly from liquid drops on ceramics or glass and then raised by 28% (the median by which the solid metals' calculated surface energies exceed their liquids' measured surface tensions), and were 0.76 J/m² too high on average, most of all on nitrides, SiC and diamond, and their differences were worse than predicting none (1.04 against 0.54 J/m²). The dipole is unchecked. Where two metals' barriers were calculated to differ by 0.65 eV or more, the measured difference was typically a third of that, so a ranking of metals is the calculation's, and may not hold in real contacts. The 25 electron barriers that were calculated at 0.6 eV or less, with 1.5 eV or more for holes, were 0.5 eV too low on average. About a fifth of the library was added after this comparison: most of its magnets, ordered alloys and semimetals, every crystal of over 24 atoms, and those with Pr, Nd or a noble gas. Eleven electron barriers with those metals, seven of them Cr's, were then 0.77 eV off, or 0.43 without Cr on BN, which was 2.2 eV too low. Three more were stopped unfinished.", "properties": {"electron barrier": {"bar": "missed, with an error in a change of substrate of 0.63 eV, against a bar of 0.40 and 1.31 for predicting no change", "least_change_taken_as_resolved": "0.65 eV"}, "hole barrier": {"bar": "missed, with an error in a change of substrate of 0.80 eV, against a bar of 0.40 and 1.71 for predicting no change", "least_change_taken_as_resolved": "0.8 eV"}}, "failed": {"a barrier's change between two metals on one substrate": "an error of 0.44 eV, against a bar of 0.40 and 0.38 for predicting no change", "work of separation": "an error in a change of 1.04 J/m², against a bar of 0.45 and 0.54 for predicting no change"}}, "known_limit": "Against measurements of liquid metals on crystals with a gap, this method's works of separation did worse than predicting no change. They are those of ideal, clean faces, and can be many times the measured ones, above all on diamond, SiC and nitrides.", "warnings": ["Nothing tests how far the two crystals would react in time, or whether this interface could be grown. Other faces, endings or oxygen contents can give very different values."], "caution": "Some of these results are doubtful; see the notes after them.", "substrate": {"formula": "GeSe", "space_group": "Pnma", "lattice_lengths_A": [10.904, 3.785, 4.571], "face": "(001)", "cells_in_the_ending": 1, "outer_planes_before_relaxing": "Ge, Se₂ at 1.8 Å, Ge at 2.3 Å", "on_the_relaxed_bare_face": "each element's outermost atom lies at a depth of 0.0 Å for Ge and 1.3 Å for Se", "hse06_gap_eV": 1.33, "r2scan_rvv10_gap_without_spin_orbit_coupling_eV": 1.04, "spin_orbit_coupling_included": true, "bare_ionisation_energy_eV": 4.86, "bare_electron_affinity_eV": 3.53}, "film": {"formula": "YIr2", "space_group": "Fd-3m", "lattice_lengths_A": [7.514, 7.514, 7.514], "face": "(110)", "cells_in_the_ending": 1, "outer_planes_before_relaxing": "Ir₂, Y₂Ir₂ at 1.3 Å, Ir₂ at 2.7 Å", "on_the_relaxed_bare_face": "each element's outermost atom lies at a depth of 0.0 Å for Ir and 0.9 Å for Y", "note": "The lattice lengths are the unstrained crystal's, and the bare levels the strained film's.", "bare_work_function_eV": 4.5}, "fit": "2 cells of YIr₂(110) on 2 of GeSe(001), with [001] along [010], in 82.6 Å² and 140 atoms; the film is strained by +2.6% and +0.8% in the plane and −1.2% along its normal", "values": {"electron_barrier_eV": 1.01, "hole_barrier_eV": 0.32, "work_of_separation_J_per_m2": 2.58, "shortest_distance_across_A": 2.39, "interface_dipole_eV": -0.04}, "standard_errors": {}, "definitions": {"electron_barrier_eV": "The substrate's conduction edge less the Fermi level.", "hole_barrier_eV": "The Fermi level less the substrate's valence edge.", "work_of_separation_J_per_m2": "The energy to part the interface into two relaxed slabs, with the film still strained.", "shortest_distance_across_A": "The shortest distance between an atom of the substrate and one of the film.", "interface_dipole_eV": "How far joining raises the film's levels against the substrate's, from where a common vacuum level puts them."}, "search": ["the learned potential PET-MAD, with D3's dispersion, relaxed 30 placings of 3 pairs of endings, and has a work of separation of 2.70 J/m² for this one", "GeSe ends, before relaxing and in one cell of its face, in Ge, Se₂ at 1.8 Å, Ge at 2.3 Å", "YIr₂ ends, before relaxing and in one cell of its face, in Ir₂, Y₂Ir₂ at 1.3 Å, Ir₂ at 2.7 Å"], "other_endings": ["in the same DFT with YIr₂ ending in Ir, Y₂Ir₂ at 1.3 Å, Ir₂ at 2.7 Å (the cut goes through a plane of Ir₂, and leaves it partly filled, with Ir), which ranks 0.54 J/m² behind: electron barrier 1.08 eV, hole barrier 0.25 eV, dipole −0.41 eV and work of separation 1.97 J/m², with a bare work function of 4.20 eV for YIr₂ and Ir–Ge nearest across (its joined cell's furthest atom, of Se, moved 3.98 Å; less sure, for a rearranged joined cell)", "in the same DFT with YIr₂ ending in Y₂Ir₂, Ir₂ at 1.3 Å, Y₂Ir₂ at 2.7 Å, which ranks 0.69 J/m² behind: electron barrier 0.97 eV, hole barrier 0.36 eV, dipole −0.88 eV and work of separation 1.89 J/m², with a bare work function of 3.62 eV for YIr₂ and Ir–Ge nearest across (its joined cell's furthest atom, of Ge, moved 2.31 Å; less sure, for a rearranged joined cell and the start of a reaction or of mixing)"], "bonding": "shortest distance across 2.39 Å (Ir–Se, the film's atom first); contacts within 1.17 times their covalent radii and 0.7 Å of both atoms' shortest: Ir–Se 8.5 per nm² at 2.39–2.68 Å, Ir–Ge 9.7 per nm² at 2.41–2.88 Å, Y–Se 4.8 per nm² at 2.82–3.05 Å, Y–Ge 2.4 per nm² at 3.01–3.06 Å", "structure": {"cell_A": [[7.571, 0.0, 0.0], [0.0, 10.904, 0.0], [0.0, 0.0, 50.4]], "symbols": "Ge Se Se Ge Ge Se Se Ge Ge Se Se Ge Ge Se Se Ge Ge Se Se Ge Ge Se Se Ge Ge Se Se Ge Ge Se Se Ge Ge Se Se Ge Ge Se Se Ge Ge Se Se Ge Ge Se Se Ge Ge Se Se Ge Ge Se Se Ge Ge Se Se Ge Ge Se Se Ge Ge Se Se Ge Ge Se Se Ge Ge Se Se Ge Ge Se Se Ge Y Y Ir Ir Ir Ir Y Y Ir Ir Ir Ir Y Y Ir Ir Ir Ir Y Y Ir Ir Ir Ir Y Y Ir Ir Ir Ir Y Y Ir Ir Ir Ir Y Y Ir Ir Ir Ir Y Y Ir Ir Ir Ir Y Y Ir Ir Ir Ir Y Y Ir Ir Ir Ir", "substrate_atoms": 80, "positions_from_the_learned_potential_A": [[2.84, 0.51, 7.65], [0.95, 1.53, 9.01], [2.84, 9.2, 8.93], [0.94, 4.1, 9.48], [0.94, 9.58, 10.61], [2.84, 3.81, 11.15], [0.95, 7.09, 11.23], [2.84, 1.29, 11.8], [2.84, 6.82, 12.92], [0.95, 1.61, 13.49], [2.84, 9.29, 13.59], [0.95, 4.11, 14.07], [0.95, 9.56, 15.29], [2.84, 3.84, 15.77], [0.95, 7.06, 15.87], [2.84, 1.34, 16.35], [2.84, 6.8, 17.58], [0.95, 1.61, 18.06], [2.84, 9.29, 18.16], [0.95, 4.11, 18.64], [0.95, 9.56, 19.86], [2.84, 3.84, 20.34], [0.95, 7.06, 20.45], [2.84, 1.34, 20.93], [2.84, 6.8, 22.15], [0.95, 1.61, 22.63], [2.84, 9.29, 22.73], [0.95, 4.11, 23.21], [0.95, 9.56, 24.43], [2.84, 3.84, 24.91], [0.91, 7.1, 25.11], [2.84, 1.33, 25.35], [2.86, 6.68, 26.72], [0.93, 1.33, 26.98], [2.77, 9.2, 27.47], [0.52, 3.23, 28.7], [0.82, 9.24, 29.15], [3.05, 0.89, 29.88], [1.26, 6.81, 29.27], [2.81, 3.95, 29.75], [6.62, 0.51, 7.65], [4.73, 1.53, 9.01], [6.62, 9.2, 8.93], [4.73, 4.1, 9.48], [4.73, 9.58, 10.61], [6.62, 3.81, 11.15], [4.73, 7.09, 11.23], [6.62, 1.29, 11.8], [6.63, 6.82, 12.92], [4.73, 1.61, 13.49], [6.62, 9.29, 13.59], [4.73, 4.11, 14.07], [4.73, 9.56, 15.29], [6.62, 3.84, 15.77], [4.73, 7.06, 15.87], [6.62, 1.34, 16.35], [6.62, 6.8, 17.58], [4.73, 1.61, 18.06], [6.62, 9.29, 18.16], [4.73, 4.11, 18.64], [4.73, 9.56, 19.86], [6.62, 3.84, 20.34], [4.73, 7.06, 20.45], [6.62, 1.34, 20.93], [6.62, 6.8, 22.15], [4.73, 1.61, 22.63], [6.62, 9.29, 22.73], [4.73, 4.11, 23.21], [4.73, 9.56, 24.43], [6.62, 3.84, 24.91], [4.78, 7.1, 25.03], [6.6, 1.33, 25.34], [6.59, 6.79, 26.85], [4.71, 1.43, 27.07], [6.46, 9.28, 27.58], [4.6, 3.76, 27.91], [4.47, 9.45, 29.28], [6.85, 1.29, 29.95], [4.67, 6.32, 29.52], [6.22, 4.47, 30.12], [3.99, 5.22, 42.75], [1.82, 7.95, 42.74], [6.69, 9.31, 42.58], [6.7, 6.58, 42.59], [4.72, 7.94, 41.67], [1.1, 5.22, 41.67], [0.03, 7.94, 40.15], [5.78, 5.22, 40.15], [2.91, 6.58, 40.24], [2.91, 9.31, 40.24], [1.03, 5.22, 38.97], [4.79, 7.94, 38.97], [3.84, 5.22, 37.62], [1.97, 7.95, 37.62], [6.69, 9.31, 37.62], [6.69, 6.59, 37.62], [4.8, 7.94, 36.3], [1.01, 5.22, 36.31], [0.12, 7.95, 34.93], [5.75, 5.24, 35.0], [2.89, 6.59, 34.94], [2.88, 9.32, 34.95], [1.08, 5.15, 33.64], [4.74, 7.95, 33.7], [3.93, 5.26, 32.27], [1.85, 7.94, 31.98], [6.75, 9.31, 32.42], [6.73, 6.63, 32.55], [4.89, 8.03, 31.15], [0.93, 5.13, 31.02], [3.99, 10.67, 42.75], [1.82, 2.5, 42.74], [6.69, 3.86, 42.58], [6.7, 1.13, 42.59], [4.72, 2.49, 41.67], [1.1, 10.67, 41.67], [0.03, 2.49, 40.15], [5.78, 10.67, 40.15], [2.91, 1.13, 40.24], [2.91, 3.86, 40.24], [1.03, 10.67, 38.97], [4.79, 2.49, 38.97], [3.84, 10.67, 37.62], [1.97, 2.49, 37.62], [6.69, 3.86, 37.62], [6.69, 1.13, 37.62], [4.8, 2.49, 36.3], [1.01, 10.67, 36.31], [0.05, 2.49, 35.02], [5.77, 10.64, 35.0], [2.9, 1.14, 34.99], [2.91, 3.85, 34.97], [1.04, 10.72, 33.68], [4.76, 2.45, 33.68], [3.97, 10.66, 32.31], [1.84, 2.49, 32.27], [6.59, 3.91, 32.5], [6.68, 1.18, 32.4], [4.64, 2.62, 30.92], [1.04, 10.67, 31.04]], "relaxed_positions_A": [[2.84, 0.51, 7.65], [0.95, 1.53, 9.01], [2.84, 9.2, 8.93], [0.94, 4.1, 9.48], [0.94, 9.58, 10.61], [2.84, 3.81, 11.15], [0.95, 7.09, 11.23], [2.84, 1.29, 11.8], [2.84, 6.82, 12.92], [0.95, 1.61, 13.49], [2.84, 9.29, 13.59], [0.95, 4.11, 14.07], [0.95, 9.56, 15.29], [2.84, 3.84, 15.77], [0.95, 7.06, 15.87], [2.84, 1.34, 16.35], [2.84, 6.8, 17.58], [0.95, 1.61, 18.06], [2.84, 9.29, 18.16], [0.95, 4.11, 18.64], [0.95, 9.56, 19.86], [2.84, 3.84, 20.34], [0.95, 7.06, 20.45], [2.84, 1.34, 20.93], [2.84, 6.8, 22.15], [0.95, 1.61, 22.63], [2.84, 9.29, 22.73], [0.95, 4.11, 23.21], [0.95, 9.56, 24.43], [2.84, 3.84, 24.91], [0.92, 7.09, 25.11], [2.84, 1.34, 25.31], [2.86, 6.67, 26.76], [0.91, 1.31, 26.94], [2.79, 9.2, 27.47], [0.51, 3.16, 28.67], [0.88, 9.18, 29.15], [2.95, 0.95, 29.92], [1.34, 6.79, 29.3], [2.7, 3.88, 29.77], [6.62, 0.51, 7.65], [4.73, 1.53, 9.01], [6.62, 9.2, 8.93], [4.73, 4.1, 9.48], [4.73, 9.58, 10.61], [6.62, 3.81, 11.15], [4.73, 7.09, 11.23], [6.62, 1.29, 11.8], [6.63, 6.82, 12.92], [4.73, 1.61, 13.49], [6.62, 9.29, 13.59], [4.73, 4.11, 14.07], [4.73, 9.56, 15.29], [6.62, 3.84, 15.77], [4.73, 7.06, 15.87], [6.62, 1.34, 16.35], [6.62, 6.8, 17.58], [4.73, 1.61, 18.06], [6.62, 9.29, 18.16], [4.73, 4.11, 18.64], [4.73, 9.56, 19.86], [6.62, 3.84, 20.34], [4.73, 7.06, 20.45], [6.62, 1.34, 20.93], [6.62, 6.8, 22.15], [4.73, 1.61, 22.63], [6.62, 9.29, 22.73], [4.73, 4.11, 23.21], [4.73, 9.56, 24.43], [6.62, 3.84, 24.91], [4.78, 7.1, 25.07], [6.58, 1.34, 25.3], [6.61, 6.77, 26.85], [4.7, 1.4, 27.04], [6.5, 9.26, 27.58], [4.61, 3.64, 28.14], [4.52, 9.48, 29.26], [6.8, 1.26, 29.94], [4.67, 6.35, 29.47], [6.28, 4.51, 30.09], [4.0, 5.24, 42.74], [1.83, 7.97, 42.74], [6.7, 9.33, 42.57], [6.71, 6.6, 42.58], [4.73, 7.96, 41.66], [1.11, 5.24, 41.66], [0.05, 7.96, 40.15], [5.79, 5.24, 40.15], [2.92, 6.6, 40.24], [2.92, 9.33, 40.23], [1.04, 5.23, 38.96], [4.8, 7.96, 38.96], [3.85, 5.24, 37.61], [1.98, 7.96, 37.61], [6.7, 9.33, 37.61], [6.7, 6.6, 37.61], [4.81, 7.96, 36.3], [1.02, 5.24, 36.3], [0.12, 7.96, 34.91], [5.76, 5.25, 34.96], [2.91, 6.6, 34.99], [2.89, 9.34, 34.95], [1.06, 5.18, 33.72], [4.72, 7.97, 33.7], [3.93, 5.25, 32.21], [1.88, 7.94, 31.98], [6.76, 9.31, 32.45], [6.72, 6.63, 32.5], [4.94, 8.03, 31.15], [0.96, 5.18, 31.11], [4.0, 10.69, 42.74], [1.83, 2.51, 42.74], [6.7, 3.87, 42.57], [6.71, 1.15, 42.58], [4.73, 2.51, 41.66], [1.11, 10.69, 41.66], [0.05, 2.51, 40.15], [5.79, 10.69, 40.15], [2.92, 1.15, 40.24], [2.92, 3.87, 40.23], [1.04, 10.69, 38.96], [4.8, 2.51, 38.96], [3.85, 10.69, 37.61], [1.98, 2.51, 37.61], [6.7, 3.87, 37.61], [6.7, 1.15, 37.61], [4.81, 2.51, 36.3], [1.02, 10.69, 36.3], [0.04, 2.52, 35.01], [5.77, 10.66, 34.98], [2.93, 1.14, 35.01], [2.95, 3.88, 34.96], [1.0, 10.82, 33.72], [4.77, 2.44, 33.67], [3.96, 10.66, 32.27], [1.87, 2.49, 32.31], [6.65, 3.89, 32.49], [6.69, 1.19, 32.36], [4.71, 2.67, 30.85], [1.03, 10.61, 31.09]], "largest_force_eV_per_A": 0.07}, "notes_on_the_results": {"warnings": ["The joined cell has rearranged, moving an atom of Ge in GeSe by 3.3 Å, and another search could end elsewhere.", "The calculated cell of GeSe differs in shape from its measured one by over 5%, so the fit and the strains may not be the real crystal's."]}, "run_times": ["structure search with the learned potential PET-MAD and D3 (140 atoms): 627 s on 16 vCPUs (AMD EPYC).", "r²SCAN+rVV10 potentials and edges of a bulk crystal in our DFT code (8 atoms): 7 s on 16 vCPUs (AMD EPYC).", "HSE06 band edges of a bulk crystal in our DFT code (8 atoms): 10 s on 16 vCPUs (AMD EPYC).", "r²SCAN+rVV10 relaxation of a slab in our DFT code, 7 runs (60 to 140 atoms): 82 to 2,747 s each on 16 vCPUs (AMD EPYC, Intel Xeon).", "r²SCAN+rVV10 single point of a slab in our DFT code, 3 runs (140 atoms): 188 to 391 s each on 60 vCPUs (AMD EPYC, Intel Xeon).", "r²SCAN+rVV10 single point of a slab in our DFT code, 4 runs (60 to 80 atoms): 98 to 612 s each on 16 vCPUs (Intel Xeon)."]}